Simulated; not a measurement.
{"formula": "Ba3PbV4O14", "space_group": "P-1", "property": "effective masses", "method": {"name": "r²SCAN without spin–orbit coupling or phonons, as the bare bands' conductivity masses, averaged over each edge's carriers at 300 K", "program": "The DFT code and BoltzTraP2 26.3.1"}, "notes": ["A carrier's mass is the harmonic mean over directions.", "The distance to the next band is the least at one k-point, among the states within 0.1 eV of the edge.", "A density-of-states mass gives the effective density of states at 300 K, and can lie under the conductivity mass where a band isn't parabolic.", "Spin–orbit coupling on its heavy atoms can change the masses markedly.", "Values are capped at 50 mₑ. A heavier mass is only rough, and the interpolation's noise can make it far too light.", "Coordinates of k are in the reciprocal axes of the conventional cell.", "The remaining notes are on the crystal's structure and ground state.", "In our tests on thirteen oxides of pentavalent V, the gap in r²SCAN was from 13% narrower than the measured one to 30% wider, and more often wider."], "caution": "Some of these results are doubtful; see the notes after them.", "values": {"electron_mass_mₑ": 11, "electron_masses_by_direction_mₑ": {"at 17° from a": 5.4, "at 18° from the normal to the ac plane": 15, "at 3° from the normal to the ab plane": "over 50"}, "electron_density_of_states_mass_mₑ": 9.5, "effective_density_of_conduction_states_at_300_K_per_cm3": 7.4e+20, "conduction_bottom_at": "near k = (−0.38, 0.14, 0.37)", "distance_to_the_next_conduction_band_eV": 0.02, "hole_mass_mₑ": 16, "hole_masses_by_direction_mₑ": {"at 4° from b": 6.9, "at 4° from the normal to the bc plane": 32, "at 3° from the normal to the ab plane": "over 50"}, "hole_density_of_states_mass_mₑ": 10, "effective_density_of_valence_states_at_300_K_per_cm3": 8.2e+20, "valence_top_at": "near k = (−0.38, 0.14, 0.37)", "distance_to_the_next_valence_band_eV": 0.13}, "structure": {"cell": {"a": 7.348, "b": 7.343, "c": 13.348, "alpha": 99.24, "beta": 93.84, "gamma": 92.12}, "sites": [["Ba", "2i", 0.0798, 0.3336, 0.3403], ["Ba", "2i", 0.2251, 0.76, 0.1593], ["Ba", "2i", 0.3449, 0.3016, 0.6387], ["Pb", "2i", 0.3425, 0.8963, 0.8716], ["V", "2i", 0.1529, 0.815, 0.421], ["V", "2i", 0.182, 0.2105, 0.0847], ["V", "2i", 0.2361, 0.4251, 0.8921], ["V", "2i", 0.4339, 0.8182, 0.6187], ["O", "2i", 0.0125, 0.1133, 0.1401], ["O", "2i", 0.014, 0.3199, 0.5423], ["O", "2i", 0.0605, 0.9555, 0.3476], ["O", "2i", 0.092, 0.4384, 0.7913], ["O", "2i", 0.1036, 0.3038, 0.9732], ["O", "2i", 0.286, 0.3746, 0.1706], ["O", "2i", 0.2817, 0.6688, 0.3484], ["O", "2i", 0.2974, 0.6808, 0.6761], ["O", "2i", 0.2972, 0.9316, 0.5308], ["O", "2i", 0.3099, 0.6396, 0.9527], ["O", "2i", 0.3349, 0.0419, 0.0517], ["O", "2i", 0.4061, 0.3056, 0.4403], ["O", "2i", 0.4079, 0.2999, 0.8476], ["O", "2i", 0.4731, 0.0123, 0.2906]], "relaxed_in": "r²SCAN", "starting_structure": "a calculated one from the Materials Project"}, "ground_state": {"method": "r²SCAN", "program": "dft", "energy_above_hull_meV_per_atom": 0, "magnetic_order": "none"}, "notes_on_the_results": {"notes": ["Electrons, whose edge lies at a point near k = (−0.38, 0.14, 0.37): 5.36 mₑ at 17° from a, 15.3 at 18° from the normal to the ac plane and 94 at 3° from the normal to the ab plane, with a harmonic mean of 11.4. Their density-of-states mass, with all bands and valleys, is 9.53 mₑ. At the edge's own wavevector, the next band lies 0.11 eV higher. Among the states within 0.1 eV of the edge, that vertical distance falls to about 0.02 eV.", "Holes, whose edge lies at a point near k = (−0.38, 0.14, 0.37): 6.90 mₑ at 4° from b, 32.2 at 4° from the normal to the bc plane and 120 at 3° from the normal to the ab plane, with a harmonic mean of 16.2. Their density-of-states mass, with all bands and valleys, is 10.2 mₑ. At the edge's own wavevector, the next band lies 0.26 eV lower. Among the states within 0.1 eV of the edge, that vertical distance falls to about 0.13 eV.", "HSE06 puts the conduction bottom at zone-boundary point k = (0.5, 0, −0.5), so the electrons' masses may differ from these.", "HSE06 puts the valence top at zone-boundary point k = (0.5, 0, −0.5), so the holes' masses may differ from these."], "on_the_method": {"known_error": "We have no test on bands as narrow as its electrons' and holes', whose masses depend strongly on the functional, and whose real carriers often hop as small polarons."}}, "run_times": {"this_property": ["r²SCAN single point with band energies, 5 runs (44 atoms, 18 k-points): from 11 s (bands at 2 k-points) to 1.8 min (bands at 320 k-points) on 16 vCPUs (AMD EPYC), summing to 5.3 min.", "BoltzTraP2, band interpolation and Boltzmann transport (44 atoms, 15 bands, 298 irreducible k-points): 5 s on 4 vCPUs (AMD EPYC).", "Together these used 85 vCPU-minutes."]}}